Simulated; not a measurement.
{"formula": "Cs2SnTe3O12", "space_group": "R-3m", "property": "relaxed structure and formation energy", "method": {"name": "r²SCAN", "program": "our DFT code", "known_error": "On oxides and halides in our tests, it missed measured formation enthalpies by 0.07 eV per atom and volumes by 1% on average. Its competing phases and elements may have used any of our builds. Put on one zero, their energies agreed within 0.13 meV per atom in nine of ten, but about one magnetic run in fifty ended in another state."}, "notes": ["A learned potential took the relaxation's first steps, and DFT finished it. No distortion of lower symmetry was looked for, except any that an order of spins or orbitals brings, so the crystal may be unstable against one.", "The values with spin–orbit coupling rest on a further run, with no atom moved. All the others leave it out. In our tests on six compounds, our DFT code and VASP differed by 0.01 eV per atom on average in the coupling's effect on the formation energy.", "The hull is built from a list of measured and predicted phases of these elements, in the same method. Most of those were relaxed by a learned potential and then loosely by DFT, which in a few left the potential's cell as it was.", "A label such as O1 counts that element's sites, in the structure's order.", "The formation energy is relative to bcc Cs, grey Sn, trigonal Te and O₂ molecules.", "Our list of phases has no other structure of this formula, so none was compared.", "The gap of an oxide of Zn, Cd, In or tetravalent Sn in r²SCAN is often half the real one."], "values": {"formation_energy_eV_per_atom": -1.457, "energy_above_hull_meV_per_atom": 0, "cohesive_energy_eV_per_atom": 3.99, "band_gap_eV": 1.6, "gap_is_direct": false, "least_direct_gap_eV": 1.85, "density_g_per_cm3": 5.89, "volume_Å3_per_atom": 15.02, "magnetic_order": "none", "formation_energy_with_spin_orbit_eV_per_atom": -1.444, "band_gap_with_spin_orbit_eV": 1.61, "least_direct_gap_with_spin_orbit_eV": 1.85, "dimensions_of_bonding": 3, "is_polar": false, "nearest_neighbours_Å": {"Te–O": 1.88, "Sn–O": 2.05, "Cs–O": 3.1}, "neighbours": {"Cs": "6 O (3 at 3.10 and 3 at 3.15 Å) [CsO₆ octahedron; 12 more O at 3.64 to 3.71 Å]", "Sn": "6 O at 2.05 Å [SnO₆ octahedron]", "Te": "6 O (2 at 1.88 and 4 at 1.95 Å) [TeO₆ octahedron, angles 86 to 94°]", "O1": "2 Te at 1.95 Å (138° apart) and 1 Cs at 3.15 Å", "O2": "1 Te at 1.88 Å, 1 Sn at 2.05 Å (Te–O–Sn 135°) and 1 Cs at 3.10 Å"}, "lowest_mixture_of_other_formulas": [{"formula": "CsTe2O6", "space_group": "R-3m", "share_of_atoms": 0.667, "formation_energy_eV_per_atom": -1.29, "structure_is_from": "the Materials Project"}, {"formula": "SnO2", "space_group": "P4_2/mnm", "share_of_atoms": 0.167, "formation_energy_eV_per_atom": -1.869, "structure_is_from": "the Materials Project"}, {"formula": "Cs2TeO4", "space_group": "Pnma", "share_of_atoms": 0.13, "formation_energy_eV_per_atom": -1.53, "structure_is_from": "the Materials Project"}, {"formula": "O2", "space_group": "C2/m", "share_of_atoms": 0.037, "formation_energy_eV_per_atom": -0.028, "structure_is_from": "the Materials Project"}], "energy_above_that_mixture_meV_per_atom": -87}, "structure": {"cell": {"a": 7.264, "c": 17.749}, "sites": [["Cs", "6c", 0, 0, 0.3751], ["Sn", "3a", 0, 0, 0], ["Te", "9d", 0.5, 0, 0.5], ["O", "18h", 0.1301, 0.8699, 0.1877], ["O", "18h", 0.1363, 0.8637, 0.9369]], "relaxed_in": "r²SCAN", "before_relaxation": {"source": "a guess, made by putting other elements into another crystal's structure, and relaxing or resizing it with learned potentials", "space_group": "R-3m", "cell": {"a": 7.3, "c": 17.807}, "sites": [["Cs", "6c", 0, 0, 0.374], ["Sn", "3a", 0, 0, 0], ["Te", "9d", 0.5, 0, 0.5], ["O", "18h", 0.1304, 0.8696, 0.1885], ["O", "18h", 0.1354, 0.8646, 0.937]]}}, "notes_on_the_results": {"notes": ["Through its 6 O, Sn shares corners with 6 Te. Through its 6 O, Te shares corners with 2 Sn and 4 Te (Te–O–Te 138°). That count leaves out Cs.", "The relaxed crystal is itself among the listed phases, one built by analogy with a form of Cs₂GeTe₃O₁₂.", "No moments survive from a start with parallel spins.", "The band gap is indirect, from a point near k = (0.28, 0, 1.28) to Γ. The least direct gap lies at Γ. Here k is in the reciprocal axes of the conventional cell."]}, "run_times": {"relaxation_and_ground_state": ["The learned potential PET-MAD, first guess at the structure, which DFT may not use (18 atoms): 17 s on 4 vCPUs (AMD EPYC).", "Our DFT code, r²SCAN single point, 3 runs (18 atoms): from 12 s (3×3×3 k-mesh) to 17 s (50 k-points, spin-polarised) on 4 vCPUs (Intel Xeon), summing to 43 s.", "Our DFT code, r²SCAN relaxation (18 atoms, 50 k-points, 6 steps): 20 s on 4 vCPUs (Intel Xeon).", "Our DFT code, r²SCAN single point with band energies, 2 runs (18 atoms, 50 k-points): 15 s (bands at 33 k-points) and 27 s (bands at 14 k-points) on 4 vCPUs (Intel Xeon).", "Our DFT code, r²SCAN+SOC single point with band energies (18 atoms, 3×3×3 k-mesh, bands at 11 k-points): 8 s on 16 vCPUs (AMD EPYC).", "Together these used 10 vCPU-minutes."]}}